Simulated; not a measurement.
{"formula": "Gd4B4O11F2", "space_group": "C2/c", "property": "relaxed structure and formation energy", "method": {"name": "r²SCAN", "program": "dft", "known_error": "On oxides and halides in our tests, it missed measured formation enthalpies by 0.07 eV per atom and volumes by 1% on average. Its competing phases and elements may have used any of our builds. Put on one zero, their energies agreed within 0.13 meV per atom in nine of ten, but about one magnetic run in fifty ended in another state."}, "notes": ["A learned potential took the relaxation's first steps, and DFT finished it. No distortion of lower symmetry was looked for, except any that an order of spins or orbitals brings, so the crystal may be unstable against one.", "The hull is built from a list of measured and predicted phases of these elements, in the same method. Most of those were relaxed by a learned potential and then loosely by DFT, which in a few left the potential's cell as it was.", "A label such as Gd1 counts that element's sites, in the structure's order.", "Our list of phases has no other structure of this formula, so none was compared.", "The gap in r²SCAN is typically 20 to 30% too narrow, by our tests.", "r²SCAN can choose the wrong magnetic order, or give one to a crystal that really has none."], "caution": "Some of these results are doubtful; see the notes after them.", "structure": {"cell": {"a": 13.598, "b": 4.638, "c": 13.734, "beta": 91.19}, "sites": [["Gd", "8f", 0.0591, 0.0208, 0.3705], ["Gd", "8f", 0.2202, 0.0181, 0.13], ["B", "8f", 0.0931, 0.4767, 0.214], ["B", "8f", 0.0955, 0.454, 0.5247], ["O", "4e", 0, 0.3467, 0.25], ["O", "8f", 0.0796, 0.1648, 0.535], ["O", "8f", 0.0877, 0.3686, 0.1057], ["O", "8f", 0.0989, 0.2206, 0.7246], ["O", "8f", 0.1144, 0.4402, 0.9343], ["O", "8f", 0.1742, 0.3153, 0.257], ["F", "8f", 0.2305, 0.0247, 0.4232]], "relaxed_in": "r²SCAN", "before_relaxation": {"source": "a calculated one from the Materials Project", "space_group": "C2/c", "cell": {"a": 13.716, "b": 4.674, "c": 13.829, "beta": 91.23}, "sites": [["Gd", "8f", 0.0586, 0.0194, 0.3704], ["Gd", "8f", 0.2199, 0.0176, 0.1298], ["B", "8f", 0.093, 0.4774, 0.2138], ["B", "8f", 0.0953, 0.4561, 0.5241], ["O", "4e", 0, 0.347, 0.25], ["O", "8f", 0.0794, 0.1669, 0.5342], ["O", "8f", 0.0874, 0.3673, 0.1055], ["O", "8f", 0.0984, 0.2197, 0.7238], ["O", "8f", 0.1145, 0.438, 0.9339], ["O", "8f", 0.1743, 0.3173, 0.2567], ["F", "8f", 0.231, 0.0248, 0.4236]]}}, "values": {"formation_energy_eV_per_atom": -3.377, "energy_above_hull_meV_per_atom": 16, "cohesive_energy_eV_per_atom": 6.89, "band_gap_eV": 4.64, "gap_is_direct": true, "least_direct_gap_eV": 4.64, "density_g_per_cm3": 6.8, "volume_Å3_per_atom": 10.31, "magnetic_order": "antiferromagnetic", "kind_of_order_is_decided_in_this_method": false, "net_moment_μB_per_formula_unit": 0.0, "dimensions_of_bonding": 3, "is_polar": false, "nearest_neighbours_Å": {"B–O": 1.36, "Gd–O": 2.3, "Gd–F": 2.43}, "neighbours": {"Gd1": "9 O at 2.37 to 2.75 Å and 1 F at 2.43 Å", "Gd2": "6 O at 2.30 to 2.44 Å and 3 F (1 at 2.50, 1 at 2.55 and 1 at 2.85 Å)", "B1": "4 O at 1.41 to 1.57 Å", "B2": "3 O (1 at 1.36, 1 at 1.37 and 1 at 1.39 Å)", "O1": "2 B at 1.50 Å (132° apart) and 2 Gd at 2.37 Å", "O2": "1 B at 1.37 Å and 3 Gd (1 at 2.37, 1 at 2.44 and 1 at 2.47 Å)", "O3": "2 B at 1.39 and 1.57 Å (125° apart) and 2 Gd at 2.44 and 2.59 Å", "O4, O5 and O6": "1 B at 1.36 to 1.45 Å and 3 Gd (2 at 2.30 to 2.44 and 1 at 2.62 to 2.75 Å)", "F": "4 Gd at 2.43 to 2.85 Å"}, "shortest_distances_of_other_pairs_Å": {"Gd–B": 2.95, "Gd–Gd": 3.65}, "lowest_mixture_of_other_formulas": [{"formula": "GdBO3", "space_group": "C2/c", "share_of_atoms": 0.635, "formation_energy_eV_per_atom": -3.31, "structure_is_from": "the Materials Project"}, {"formula": "Gd2B4O9", "space_group": "P-1", "share_of_atoms": 0.238, "formation_energy_eV_per_atom": -3.071, "structure_is_from": "the Materials Project"}, {"formula": "GdF3", "space_group": "Pnma", "share_of_atoms": 0.127, "formation_energy_eV_per_atom": -4.412, "structure_is_by_analogy": true}], "energy_above_that_mixture_meV_per_atom": 16}, "notes_on_the_results": {"notes": ["The lowest orders that were compared lie within 1 meV per magnetic atom of each other, so in this method the crystal would order only below about 10 K, if at all, unless other pairs of spins couple more strongly.", "Through its 9 O and 1 F, Gd1 shares faces with 3 Gd, edges with 4 Gd and 3 B, and corners with 2 Gd and 5 B. Through its 6 O and 3 F, Gd2 shares faces with 2 Gd, edges with 5 Gd and 1 B, and corners with 4 Gd and 5 B. Through its 4 O, B1 shares edges with 3 Gd, and corners with 4 Gd and 2 B (B–O–B 125 to 132°). Through its 3 O, B2 shares an edge with 1 Gd, and corners with 6 Gd and 1 B (B–O–B 125°).", "The formation energy is relative to ferromagnetic hcp Gd, α-rhombohedral B, O₂ molecules and F₂ molecules.", "The relaxed crystal is itself among the listed phases, one from the Materials Project, and the Materials Project or the COD lists a sample in its space group.", "The magnetic order is undecided, since the lowest states are too close to rank with confidence.", "The gap depends on the order: in r²SCAN and on the same k-points, another state, with a net moment of 7.0 μB per formula unit, has a gap that is 0.06 eV narrower.", "The band gap is direct, at a point near k = (1, 0.07, 0). The valence bands are as high at the zone-boundary point k = (1, 0, −0.5), to within 0.01 eV. Here k is in the reciprocal axes of the conventional cell."]}, "run_times": {"relaxation_and_ground_state": ["The learned potential PET-OMat, first guess at the structure, which DFT may not use (42 atoms): 12 s on 4 vCPUs (AMD EPYC).", "r²SCAN single point, 56 runs (spin-polarised): from 14 s (42 atoms, 24 k-points, light settings) to 95 s (42 atoms, 96 k-points) on 16 vCPUs (AMD EPYC), summing to 24 min.", "r²SCAN relaxation (42 atoms, 24 k-points, spin-polarised, 7 steps): 41 s on 16 vCPUs (AMD EPYC).", "r²SCAN single point with band energies, 2 runs (42 atoms, 96 k-points, spin-polarised): 1.7 min (bands at 48 k-points) and 2.4 min (bands at 76 k-points) on 16 vCPUs (AMD EPYC).", "Together these used 7.6 vCPU-hours."]}}